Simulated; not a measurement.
{"material": "amorphous Al₀.₆Y₀.₄O₁.₂₉N₀.₁₄ on GaN", "family": "amorphous insulators on GaN and silicon carbide", "design": {"channel": "GaN", "host": "Al", "guest": "Y", "share": 0.4, "nitrogen": 0.1}, "what": "one periodic stack of amorphous Al₀.₆Y₀.₄O₁.₂₉N₀.₁₄ and GaN(0001), with two interfaces", "formula": "Al30Ga120Y20H18N128O72", "method": "Quenched from the melt with the learned potential PET-MAD, and partly relaxed in r²SCAN with the channel's inner planes held. The barriers use this stack's line-up, HSE06 edges for the channel, and dielectric-dependent PBE0 edges for the vibrating glass. The channel is two mirrored halves, whose backs are capped with hydrogen and face each other across a gap.", "check_against_measurements": {"summary": "Barriers for holes were compared with 18 photoemission values from three groups, mostly of simple oxides on GaN. A change of insulator within one group's values was 0.63 eV off, against 1.03 eV for predicting no change, but among the metal oxides alone it was hardly better than predicting no change. Barriers for electrons failed the same check (1.6 eV off, no better than no change), and oxynitrides, the interface's own dipole and the other properties are unchecked.", "properties": {"barrier for holes": {"bar": "missed, with an error in a change of 0.63 eV, where 0.5 was allowed and predicting no change gives 1.03", "least_change_taken_as_resolved": "0.65 eV"}}, "failed": {"barrier for electrons": "an error in a change of 1.63 eV, against a bar of 0.50 and 1.60 for predicting no change"}}, "known_limit": "Against 12 measured cases on GaN and SiC, ten of this method's conduction edges were within about 0.8 eV, as often high as low. MgO's was about 3 eV too low, and that of an oxide of Al and Ti 1.5 eV too high. So a change in the barrier for electrons between insulators was no better than predicting none.", "caveats": ["By our own rule, a cell is partly crystallised if its cations' strongest Bragg peak is over half a perfect crystal's. Glassy ones have 0.15 to 0.4 of it, and some lie between.", "The hybrid's gaps of these glasses can miss those of real films by about 2 eV either way. Silica's is 9.9 eV against a measured 8.9 (Afanas'ev and Stesmans, 2000), and MgO's barriers on GaN are 2.3 eV for holes and 0.1 for electrons, against a measured 1.2 and 2.8 (Supardan and colleagues, 2019)."], "against_photoemission": "This very pair wasn't compared. In the check's Al₂O₃ on GaN, the insulator's conduction edge over the channel's valence edge is 0.13 eV above the median of 3 series of measurements (whose values span 0.8 eV), and the barrier for holes is within 0.1 eV of the median of 2 series of measurements (whose values span 0.8 eV). In the check's Al₀.₆₄Ti₀.₃₆O₁.₆₈ on GaN, the insulator's conduction edge over the channel's valence edge is 1.55 eV above one group's measured value, and the barrier for holes is 0.66 eV above one group's measured value. Nitrogen moves the valence edge, and this design may miss by another amount.", "quench_ps": 13.8, "partly_crystallised": false, "strongest_bragg_peak_of_the_cations": 0.199, "barriers_ev": {"electrons": 1.408, "holes": 1.157}, "r2scan_gap_at_one_k_point_ev": 1.501, "largest_force_left_ev_angstrom": 0.161, "structure_from_learned_potential": {"lattice_angstrom": [[9.567, 5.524, 0.0], [-9.567, 5.524, 0.0], [0.0, 0.0, 46.797]], "sites_fractional": [["Ga", 0.9941, 0.4984, 0.5996], ["Ga", 0.1617, 0.8385, 0.5996], ["Ga", 0.9987, 0.0027, 0.6021], ["Ga", 0.1687, 0.3355, 0.6017], ["Ga", 0.3276, 0.6705, 0.6027], ["Ga", 0.3376, 0.1654, 0.5984], ["Ga", 0.4987, 0.4985, 0.5996], ["Ga", 0.6609, 0.8314, 0.6023], ["Ga", 0.4978, 0.9975, 0.601], ["Ga", 0.6661, 0.3343, 0.5936], ["Ga", 0.8295, 0.6639, 0.5999], ["Ga", 0.834, 0.168, 0.5964], ["N", 0.1622, 0.6684, 0.587], ["N", 0.3332, 0.9972, 0.5855], ["N", 0.1677, 0.168, 0.5872], ["N", 0.3317, 0.5038, 0.5882], ["N", 0.4961, 0.8306, 0.587], ["N", 0.4968, 0.3344, 0.5838], ["N", 0.6637, 0.6671, 0.5867], ["N", 0.8299, 0.996, 0.5869], ["N", 0.6638, 0.1627, 0.5847], ["N", 0.834, 0.5031, 0.5838], ["N", 0.993, 0.8352, 0.5865], ["N", 0.0045, 0.3368, 0.5858], ["Ga", 0.1667, 0.6672, 0.5449], ["Ga", 0.3338, 0.9993, 0.544], ["Ga", 0.1664, 0.1668, 0.5448], ["Ga", 0.3328, 0.5009, 0.5452], ["Ga", 0.4995, 0.8326, 0.5451], ["Ga", 0.4986, 0.3337, 0.5429], ["Ga", 0.6664, 0.667, 0.5447], ["Ga", 0.8328, 0.9978, 0.5447], ["Ga", 0.6655, 0.1646, 0.5433], ["Ga", 0.8348, 0.5018, 0.543], ["Ga", 0.9989, 0.8338, 0.5446], ["Ga", 0.0017, 0.3347, 0.544], ["N", 0.0, 0.5, 0.5304], ["N", 0.1667, 0.8333, 0.5304], ["N", 0.0, 0.0, 0.5304], ["N", 0.1667, 0.3333, 0.5304], ["N", 0.3333, 0.6667, 0.5304], ["N", 0.3333, 0.1667, 0.5304], ["N", 0.5, 0.5, 0.5304], ["N", 0.6667, 0.8333, 0.5304], ["N", 0.5, 0.0, 0.5304], ["N", 0.6667, 0.3333, 0.5304], ["N", 0.8333, 0.6667, 0.5304], ["N", 0.8333, 0.1667, 0.5304], ["Ga", 0.0, 0.5, 0.4886], ["Ga", 0.1667, 0.8333, 0.4886], ["Ga", 0.0, 0.0, 0.4886], ["Ga", 0.1667, 0.3333, 0.4886], ["Ga", 0.3333, 0.6667, 0.4886], ["Ga", 0.3333, 0.1667, 0.4886], ["Ga", 0.5, 0.5, 0.4886], ["Ga", 0.6667, 0.8333, 0.4886], ["Ga", 0.5, 0.0, 0.4886], ["Ga", 0.6667, 0.3333, 0.4886], ["Ga", 0.8333, 0.6667, 0.4886], ["Ga", 0.8333, 0.1667, 0.4886], ["N", 0.1667, 0.6667, 0.4749], ["N", 0.3333, 1.0, 0.4749], ["N", 0.1667, 0.1667, 0.4749], ["N", 0.3333, 0.5, 0.4749], ["N", 0.5, 0.8333, 0.4749], ["N", 0.5, 0.3333, 0.4749], ["N", 0.6667, 0.6667, 0.4749], ["N", 0.8333, 1.0, 0.4749], ["N", 0.6667, 0.1667, 0.4749], ["N", 0.8333, 0.5, 0.4749], ["N", 0.0, 0.8333, 0.4749], ["N", 1.0, 0.3333, 0.4749], ["Ga", 0.1667, 0.6667, 0.4331], ["Ga", 0.3333, 1.0, 0.4331], ["Ga", 0.1667, 0.1667, 0.4331], ["Ga", 0.3333, 0.5, 0.4331], ["Ga", 0.5, 0.8333, 0.4331], ["Ga", 0.5, 0.3333, 0.4331], ["Ga", 0.6667, 0.6667, 0.4331], ["Ga", 0.8333, 1.0, 0.4331], ["Ga", 0.6667, 0.1667, 0.4331], ["Ga", 0.8333, 0.5, 0.4331], ["Ga", 0.0, 0.8333, 0.4331], ["Ga", 1.0, 0.3333, 0.4331], ["N", 0.0, 0.5, 0.4194], ["N", 0.1667, 0.8333, 0.4194], ["N", 0.0, 0.0, 0.4194], ["N", 0.1667, 0.3333, 0.4194], ["N", 0.3333, 0.6667, 0.4194], ["N", 0.3333, 0.1667, 0.4194], ["N", 0.5, 0.5, 0.4194], ["N", 0.6667, 0.8333, 0.4194], ["N", 0.5, 0.0, 0.4194], ["N", 0.6667, 0.3333, 0.4194], ["N", 0.8333, 0.6667, 0.4194], ["N", 0.8333, 0.1667, 0.4194], ["Ga", 0.0, 0.5, 0.3776], ["Ga", 0.1667, 0.8333, 0.3776], ["Ga", 0.0, 0.0, 0.3776], ["Ga", 0.1667, 0.3333, 0.3776], ["Ga", 0.3333, 0.6667, 0.3776], ["Ga", 0.3333, 0.1667, 0.3776], ["Ga", 0.5, 0.5, 0.3776], ["Ga", 0.6667, 0.8333, 0.3776], ["Ga", 0.5, 0.0, 0.3776], ["Ga", 0.6667, 0.3333, 0.3776], ["Ga", 0.8333, 0.6667, 0.3776], ["Ga", 0.8333, 0.1667, 0.3776], ["N", 0.1667, 0.6667, 0.3639], ["N", 0.3333, 1.0, 0.3639], ["N", 0.1667, 0.1667, 0.3639], ["N", 0.3333, 0.5, 0.3639], ["N", 0.5, 0.8333, 0.3639], ["N", 0.5, 0.3333, 0.3639], ["N", 0.6667, 0.6667, 0.3639], ["N", 0.8333, 1.0, 0.3639], ["N", 0.6667, 0.1667, 0.3639], ["N", 0.8333, 0.5, 0.3639], ["N", 0.0, 0.8333, 0.3639], ["N", 1.0, 0.3333, 0.3639], ["H", 0.3333, 1.0, 0.3421], ["H", 0.1667, 0.1667, 0.3421], ["H", 0.3333, 0.5, 0.3421], ["H", 0.5, 0.8333, 0.3421], ["H", 0.6667, 0.6667, 0.3421], ["H", 0.6667, 0.1667, 0.3421], ["H", 0.8333, 0.5, 0.3421], ["H", 0.0, 0.8333, 0.3421], ["H", 1.0, 0.3333, 0.3421], ["Ga", 0.0077, 0.5028, 0.0032], ["Ga", 0.1718, 0.8365, 0.0023], ["Ga", 0.0048, 0.9997, 0.9985], ["Ga", 0.1721, 0.3333, 0.9999], ["Ga", 0.3387, 0.6681, 0.0038], ["Ga", 0.3425, 0.1716, 0.9971], ["Ga", 0.5059, 0.5052, 0.001], ["Ga", 0.67, 0.8366, 0.9994], ["Ga", 0.5057, 0.0066, 0.0007], ["Ga", 0.674, 0.3369, 0.0018], ["Ga", 0.8394, 0.6659, 0.0006], ["Ga", 0.8457, 0.1739, 0.9975], ["N", 0.1716, 0.6702, 0.0157], ["N", 0.3384, 0.0058, 0.0136], ["N", 0.1725, 0.1654, 0.0126], ["N", 0.3364, 0.4996, 0.015], ["N", 0.5062, 0.8391, 0.0139], ["N", 0.5058, 0.3365, 0.0136], ["N", 0.6739, 0.6716, 0.0133], ["N", 0.8388, 0.0032, 0.0122], ["N", 0.6775, 0.171, 0.0137], ["N", 0.8393, 0.5017, 0.0149], ["N", 0.0029, 0.8335, 0.014], ["N", 0.0078, 0.3358, 0.0138], ["Ga", 0.1672, 0.6673, 0.0567], ["Ga", 0.3344, 0.0018, 0.0554], ["Ga", 0.1677, 0.1659, 0.0546], ["Ga", 0.3331, 0.4989, 0.0561], ["Ga", 0.5017, 0.8349, 0.0557], ["Ga", 0.4999, 0.333, 0.0553], ["Ga", 0.6676, 0.6676, 0.0553], ["Ga", 0.8344, 0.0008, 0.0545], ["Ga", 0.6689, 0.1673, 0.0553], ["Ga", 0.8336, 0.5003, 0.0563], ["Ga", 0.0001, 0.8337, 0.0556], ["Ga", 0.0007, 0.3324, 0.0556], ["N", 0.0, 0.5, 0.0692], ["N", 0.1667, 0.8333, 0.0692], ["N", 0.0, 0.0, 0.0692], ["N", 0.1667, 0.3333, 0.0692], ["N", 0.3333, 0.6667, 0.0692], ["N", 0.3333, 0.1667, 0.0692], ["N", 0.5, 0.5, 0.0692], ["N", 0.6667, 0.8333, 0.0692], ["N", 0.5, 0.0, 0.0692], ["N", 0.6667, 0.3333, 0.0692], ["N", 0.8333, 0.6667, 0.0692], ["N", 0.8333, 0.1667, 0.0692], ["Ga", 0.0, 0.5, 0.111], ["Ga", 0.1667, 0.8333, 0.111], ["Ga", 0.0, 0.0, 0.111], ["Ga", 0.1667, 0.3333, 0.111], ["Ga", 0.3333, 0.6667, 0.111], ["Ga", 0.3333, 0.1667, 0.111], ["Ga", 0.5, 0.5, 0.111], ["Ga", 0.6667, 0.8333, 0.111], ["Ga", 0.5, 0.0, 0.111], ["Ga", 0.6667, 0.3333, 0.111], ["Ga", 0.8333, 0.6667, 0.111], ["Ga", 0.8333, 0.1667, 0.111], ["N", 0.1667, 0.6667, 0.1247], ["N", 0.3333, 1.0, 0.1247], ["N", 0.1667, 0.1667, 0.1247], ["N", 0.3333, 0.5, 0.1247], ["N", 0.5, 0.8333, 0.1247], ["N", 0.5, 0.3333, 0.1247], ["N", 0.6667, 0.6667, 0.1247], ["N", 0.8333, 1.0, 0.1247], ["N", 0.6667, 0.1667, 0.1247], ["N", 0.8333, 0.5, 0.1247], ["N", 0.0, 0.8333, 0.1247], ["N", 1.0, 0.3333, 0.1247], ["Ga", 0.1667, 0.6667, 0.1665], ["Ga", 0.3333, 1.0, 0.1665], ["Ga", 0.1667, 0.1667, 0.1665], ["Ga", 0.3333, 0.5, 0.1665], ["Ga", 0.5, 0.8333, 0.1665], ["Ga", 0.5, 0.3333, 0.1665], ["Ga", 0.6667, 0.6667, 0.1665], ["Ga", 0.8333, 1.0, 0.1665], ["Ga", 0.6667, 0.1667, 0.1665], ["Ga", 0.8333, 0.5, 0.1665], ["Ga", 0.0, 0.8333, 0.1665], ["Ga", 1.0, 0.3333, 0.1665], ["N", 0.0, 0.5, 0.1802], ["N", 0.1667, 0.8333, 0.1802], ["N", 0.0, 0.0, 0.1802], ["N", 0.1667, 0.3333, 0.1802], ["N", 0.3333, 0.6667, 0.1802], ["N", 0.3333, 0.1667, 0.1802], ["N", 0.5, 0.5, 0.1802], ["N", 0.6667, 0.8333, 0.1802], ["N", 0.5, 0.0, 0.1802], ["N", 0.6667, 0.3333, 0.1802], ["N", 0.8333, 0.6667, 0.1802], ["N", 0.8333, 0.1667, 0.1802], ["Ga", 0.0, 0.5, 0.222], ["Ga", 0.1667, 0.8333, 0.222], ["Ga", 0.0, 0.0, 0.222], ["Ga", 0.1667, 0.3333, 0.222], ["Ga", 0.3333, 0.6667, 0.222], ["Ga", 0.3333, 0.1667, 0.222], ["Ga", 0.5, 0.5, 0.222], ["Ga", 0.6667, 0.8333, 0.222], ["Ga", 0.5, 0.0, 0.222], ["Ga", 0.6667, 0.3333, 0.222], ["Ga", 0.8333, 0.6667, 0.222], ["Ga", 0.8333, 0.1667, 0.222], ["N", 0.1667, 0.6667, 0.2357], ["N", 0.3333, 1.0, 0.2357], ["N", 0.1667, 0.1667, 0.2357], ["N", 0.3333, 0.5, 0.2357], ["N", 0.5, 0.8333, 0.2357], ["N", 0.5, 0.3333, 0.2357], ["N", 0.6667, 0.6667, 0.2357], ["N", 0.8333, 1.0, 0.2357], ["N", 0.6667, 0.1667, 0.2357], ["N", 0.8333, 0.5, 0.2357], ["N", 0.0, 0.8333, 0.2357], ["N", 1.0, 0.3333, 0.2357], ["H", 0.3333, 1.0, 0.2575], ["H", 0.1667, 0.1667, 0.2575], ["H", 0.3333, 0.5, 0.2575], ["H", 0.5, 0.8333, 0.2575], ["H", 0.6667, 0.6667, 0.2575], ["H", 0.6667, 0.1667, 0.2575], ["H", 0.8333, 0.5, 0.2575], ["H", 0.0, 0.8333, 0.2575], ["H", 1.0, 0.3333, 0.2575], ["Y", 0.4589, 0.6705, 0.9316], ["Y", 0.0392, 0.2525, 0.7282], ["O", 0.6249, 0.6119, 0.9069], ["O", 0.9623, 0.3875, 0.746], ["O", 0.7159, 0.1385, 0.7972], ["O", 0.5212, 0.9951, 0.6403], ["Al", 0.4019, 0.804, 0.7556], ["O", 0.0411, 0.0314, 0.7068], ["O", 0.2251, 0.7215, 0.7729], ["O", 0.0202, 0.9736, 0.8531], ["Al", 0.4158, 0.1841, 0.8209], ["N", 0.3842, 0.5209, 0.8091], ["O", 0.9347, 0.5882, 0.6864], ["O", 0.4909, 0.4684, 0.6394], ["O", 0.8932, 0.4851, 0.9109], ["O", 0.6581, 0.8326, 0.9591], ["O", 0.1633, 0.3292, 0.6436], ["Y", 0.1821, 0.9814, 0.9337], ["O", 0.1792, 0.8247, 0.9626], ["Al", 0.0814, 0.7612, 0.7754], ["O", 0.9819, 0.8485, 0.9037], ["O", 0.4733, 0.299, 0.8902], ["O", 0.9043, 0.1602, 0.6879], ["Y", 0.6835, 0.177, 0.6599], ["Al", 0.3494, 0.3529, 0.9477], ["O", 0.2506, 0.8991, 0.6907], ["N", 0.8579, 0.034, 0.903], ["Al", 0.6245, 0.1067, 0.7343], ["O", 0.1271, 0.8785, 0.7459], ["Al", 0.9922, 0.0019, 0.8878], ["O", 0.84, 0.8145, 0.7532], ["Al", 0.2817, 0.1749, 0.7598], ["O", 0.335, 0.1304, 0.7286], ["O", 0.1583, 0.1419, 0.9017], ["Al", 0.0997, 0.5276, 0.7667], ["Y", 0.4797, 0.8141, 0.6712], ["O", 0.3061, 0.6848, 0.6424], ["O", 0.8184, 0.9422, 0.8003], ["O", 0.3422, 0.4359, 0.9147], ["O", 0.8745, 0.1889, 0.9582], ["Al", 0.2925, 0.9553, 0.7256], ["O", 0.9513, 0.5868, 0.7671], ["Y", 0.82, 0.7991, 0.9361], ["O", 0.5008, 0.6417, 0.748], ["O", 0.2042, 0.67, 0.9148], ["O", 0.7058, 0.8296, 0.7034], ["Al", 0.3358, 0.5675, 0.7171], ["O", 0.0135, 0.0427, 0.6419], ["Al", 0.6736, 0.7136, 0.7331], ["Al", 0.3791, 0.5014, 0.7709], ["Al", 0.8317, 0.7901, 0.7919], ["O", 0.6284, 0.1916, 0.9137], ["O", 0.7239, 0.8085, 0.8594], ["Al", 0.1772, 0.6732, 0.9509], ["O", 0.2994, 0.1092, 0.7923], ["O", 0.0934, 0.638, 0.8606], ["Y", 0.091, 0.0555, 0.8119], ["N", 0.5472, 0.862, 0.9038], ["Al", 0.5405, 0.2022, 0.9447], ["O", 0.5207, 0.5247, 0.8571], ["Al", 0.3052, 0.1539, 0.8798], ["Al", 0.0642, 0.5488, 0.8934], ["Al", 0.3134, 0.4207, 0.6694], ["Al", 0.651, 0.1243, 0.8319], ["Y", 0.7085, 0.3577, 0.8799], ["O", 0.0145, 0.526, 0.9631], ["O", 0.8394, 0.6404, 0.9605], ["Al", 0.726, 0.003, 0.7786], ["O", 0.6926, 0.3522, 0.9612], ["Y", 0.9943, 0.7592, 0.8527], ["O", 0.382, 0.3555, 0.7568], ["Al", 0.0128, 0.9492, 0.7391], ["Y", 0.8215, 0.3678, 0.793], ["Y", 0.1923, 0.0439, 0.6678], ["Y", 0.4075, 0.894, 0.8737], ["Al", 0.5077, 0.3227, 0.6528], ["O", 0.0944, 0.1103, 0.7619], ["N", 0.3708, 0.1967, 0.955], ["O", 0.4784, 0.0867, 0.839], ["O", 0.6792, 0.6504, 0.807], ["Y", 0.6617, 0.6594, 0.6678], ["O", 0.4841, 0.5098, 0.9624], ["O", 0.6659, 0.3385, 0.6325], ["O", 0.7689, 0.2982, 0.8418], ["N", 0.4496, 0.588, 0.6865], ["Y", 0.5045, 0.351, 0.7168], ["O", 0.3732, 0.1647, 0.6369], ["Al", 0.99, 0.1825, 0.6537], ["O", 0.6353, 0.9819, 0.8506], ["O", 0.2324, 0.491, 0.7528], ["Y", 0.043, 0.2555, 0.9217], ["O", 0.2866, 0.183, 0.8439], ["O", 0.3488, 0.7337, 0.7198], ["O", 0.0469, 0.4568, 0.8024], ["O", 0.5439, 0.8598, 0.7814], ["O", 0.5585, 0.3505, 0.8142], ["O", 0.3711, 0.7232, 0.8462], ["O", 0.6198, 0.035, 0.6977], ["O", 0.184, 0.3189, 0.9606], ["Y", 0.5549, 0.7638, 0.8219], ["Y", 0.8338, 0.4816, 0.7238], ["Al", 0.8148, 0.4907, 0.6558], ["O", 0.0018, 0.9669, 0.9595], ["Al", 0.5287, 0.4897, 0.8187], ["N", 0.775, 0.0727, 0.7431], ["O", 0.3597, 0.2897, 0.6799], ["O", 0.6391, 0.8083, 0.642], ["O", 0.4446, 0.9766, 0.7445], ["O", 0.8048, 0.6318, 0.6392], ["Al", 0.8527, 0.495, 0.9472], ["Al", 0.7019, 0.9299, 0.8796], ["Al", 0.7697, 0.0108, 0.7066], ["O", 0.2943, 0.9986, 0.8926], ["O", 0.084, 0.4043, 0.8856], ["O", 0.5243, 0.0495, 0.9623], ["O", 0.6583, 0.2781, 0.7428], ["O", 0.6884, 0.571, 0.7228], ["N", 0.0074, 0.8215, 0.8042], ["N", 0.6574, 0.3674, 0.6824], ["Al", 0.4723, 0.4545, 0.8919], ["O", 0.8534, 0.185, 0.6354], ["O", 0.7954, 0.583, 0.8642], ["Y", 0.1978, 0.5199, 0.8377], ["O", 0.1959, 0.4069, 0.6998], ["Al", 0.6872, 0.6491, 0.8708], ["Y", 0.683, 0.037, 0.9346], ["Y", 0.1311, 0.6977, 0.6631], ["O", 0.1419, 0.8616, 0.638], ["O", 0.3205, 0.6678, 0.965], ["O", 0.9673, 0.5012, 0.6385]]}, "structure_after_r2scan": {"lattice_angstrom": [[9.567, 5.524, 0.0], [-9.567, 5.524, 0.0], [0.0, 0.0, 46.797]], "sites_fractional": [["Ga", 0.9944, 0.4978, 0.5996], ["Ga", 0.1622, 0.8354, 0.5988], ["Ga", 0.998, 0.002, 0.6019], ["Ga", 0.1683, 0.335, 0.6015], ["Ga", 0.3277, 0.6708, 0.6026], ["Ga", 0.3393, 0.1648, 0.5972], ["Ga", 0.4993, 0.4974, 0.5994], ["Ga", 0.6605, 0.8286, 0.6023], ["Ga", 0.4996, 0.9972, 0.601], ["Ga", 0.6672, 0.3331, 0.5939], ["Ga", 0.8288, 0.6629, 0.6001], ["Ga", 0.8333, 0.1667, 0.5957], ["N", 0.162, 0.6665, 0.5864], ["N", 0.3339, 0.9955, 0.5851], ["N", 0.1682, 0.1674, 0.5872], ["N", 0.332, 0.5031, 0.5882], ["N", 0.4969, 0.8299, 0.5868], ["N", 0.4989, 0.334, 0.5836], ["N", 0.6638, 0.6656, 0.5864], ["N", 0.8297, 0.9945, 0.5867], ["N", 0.6641, 0.1622, 0.5843], ["N", 0.834, 0.5025, 0.5839], ["N", 0.9932, 0.8346, 0.5866], ["N", 0.0047, 0.3362, 0.5856], ["Ga", 0.1666, 0.6667, 0.5447], ["Ga", 0.3341, 0.9988, 0.5439], ["Ga", 0.1662, 0.1668, 0.5448], ["Ga", 0.3329, 0.501, 0.5453], ["Ga", 0.4997, 0.8326, 0.5451], ["Ga", 0.4994, 0.3339, 0.5429], ["Ga", 0.6666, 0.667, 0.5447], ["Ga", 0.8325, 0.9974, 0.5447], ["Ga", 0.6654, 0.1647, 0.5432], ["Ga", 0.8348, 0.5018, 0.5432], ["Ga", 0.9986, 0.8336, 0.5447], ["Ga", 0.0019, 0.335, 0.544], ["N", 0.0, 0.5, 0.5304], ["N", 0.1667, 0.8333, 0.5304], ["N", 0.0, 0.0, 0.5304], ["N", 0.1667, 0.3333, 0.5304], ["N", 0.3333, 0.6667, 0.5304], ["N", 0.3333, 0.1667, 0.5304], ["N", 0.5, 0.5, 0.5304], ["N", 0.6667, 0.8333, 0.5304], ["N", 0.5, 0.0, 0.5304], ["N", 0.6667, 0.3333, 0.5304], ["N", 0.8333, 0.6667, 0.5304], ["N", 0.8333, 0.1667, 0.5304], ["Ga", 0.0, 0.5, 0.4886], ["Ga", 0.1667, 0.8333, 0.4886], ["Ga", 0.0, 0.0, 0.4886], ["Ga", 0.1667, 0.3333, 0.4886], ["Ga", 0.3333, 0.6667, 0.4886], ["Ga", 0.3333, 0.1667, 0.4886], ["Ga", 0.5, 0.5, 0.4886], ["Ga", 0.6667, 0.8333, 0.4886], ["Ga", 0.5, 0.0, 0.4886], ["Ga", 0.6667, 0.3333, 0.4886], ["Ga", 0.8333, 0.6667, 0.4886], ["Ga", 0.8333, 0.1667, 0.4886], ["N", 0.1667, 0.6667, 0.4749], ["N", 0.3333, 1.0, 0.4749], ["N", 0.1667, 0.1667, 0.4749], ["N", 0.3333, 0.5, 0.4749], ["N", 0.5, 0.8333, 0.4749], ["N", 0.5, 0.3333, 0.4749], ["N", 0.6667, 0.6667, 0.4749], ["N", 0.8333, 1.0, 0.4749], ["N", 0.6667, 0.1667, 0.4749], ["N", 0.8333, 0.5, 0.4749], ["N", 0.0, 0.8333, 0.4749], ["N", 1.0, 0.3333, 0.4749], ["Ga", 0.1667, 0.6667, 0.4331], ["Ga", 0.3333, 1.0, 0.4331], ["Ga", 0.1667, 0.1667, 0.4331], ["Ga", 0.3333, 0.5, 0.4331], ["Ga", 0.5, 0.8333, 0.4331], ["Ga", 0.5, 0.3333, 0.4331], ["Ga", 0.6667, 0.6667, 0.4331], ["Ga", 0.8333, 1.0, 0.4331], ["Ga", 0.6667, 0.1667, 0.4331], ["Ga", 0.8333, 0.5, 0.4331], ["Ga", 0.0, 0.8333, 0.4331], ["Ga", 1.0, 0.3333, 0.4331], ["N", 0.0, 0.5, 0.4194], ["N", 0.1667, 0.8333, 0.4194], ["N", 0.0, 0.0, 0.4194], ["N", 0.1667, 0.3333, 0.4194], ["N", 0.3333, 0.6667, 0.4194], ["N", 0.3333, 0.1667, 0.4194], ["N", 0.5, 0.5, 0.4194], ["N", 0.6667, 0.8333, 0.4194], ["N", 0.5, 0.0, 0.4194], ["N", 0.6667, 0.3333, 0.4194], ["N", 0.8333, 0.6667, 0.4194], ["N", 0.8333, 0.1667, 0.4194], ["Ga", 0.0, 0.5, 0.3776], ["Ga", 0.1667, 0.8333, 0.3776], ["Ga", 0.0, 0.0, 0.3776], ["Ga", 0.1667, 0.3333, 0.3776], ["Ga", 0.3333, 0.6667, 0.3776], ["Ga", 0.3333, 0.1667, 0.3776], ["Ga", 0.5, 0.5, 0.3776], ["Ga", 0.6667, 0.8333, 0.3776], ["Ga", 0.5, 0.0, 0.3776], ["Ga", 0.6667, 0.3333, 0.3776], ["Ga", 0.8333, 0.6667, 0.3776], ["Ga", 0.8333, 0.1667, 0.3776], ["N", 0.1667, 0.6667, 0.3639], ["N", 0.3333, 1.0, 0.3639], ["N", 0.1667, 0.1667, 0.3639], ["N", 0.3333, 0.5, 0.3639], ["N", 0.5, 0.8333, 0.3639], ["N", 0.5, 0.3333, 0.3639], ["N", 0.6667, 0.6667, 0.3639], ["N", 0.8333, 1.0, 0.3639], ["N", 0.6667, 0.1667, 0.3639], ["N", 0.8333, 0.5, 0.3639], ["N", 0.0, 0.8333, 0.3639], ["N", 1.0, 0.3333, 0.3639], ["H", 0.3333, 1.0, 0.3421], ["H", 0.1667, 0.1667, 0.3421], ["H", 0.3333, 0.5, 0.3421], ["H", 0.5, 0.8333, 0.3421], ["H", 0.6667, 0.6667, 0.3421], ["H", 0.6667, 0.1667, 0.3421], ["H", 0.8333, 0.5, 0.3421], ["H", 0.0, 0.8333, 0.3421], ["H", 1.0, 0.3333, 0.3421], ["Ga", 0.004, 0.5011, 0.0028], ["Ga", 0.1687, 0.8353, 0.0022], ["Ga", 0.0006, 0.9979, 0.9982], ["Ga", 0.1681, 0.3314, 0.0], ["Ga", 0.334, 0.666, 0.003], ["Ga", 0.3383, 0.1697, 0.9969], ["Ga", 0.5024, 0.503, 0.0008], ["Ga", 0.6664, 0.8353, 0.9993], ["Ga", 0.5019, 0.0049, 0.0007], ["Ga", 0.6698, 0.3348, 0.0017], ["Ga", 0.8362, 0.6645, 0.0004], ["Ga", 0.8415, 0.1722, 0.9971], ["N", 0.1681, 0.6686, 0.0154], ["N", 0.3352, 0.0044, 0.0137], ["N", 0.1688, 0.1635, 0.0126], ["N", 0.3334, 0.4987, 0.0148], ["N", 0.5018, 0.8367, 0.0136], ["N", 0.5024, 0.3348, 0.0136], ["N", 0.6707, 0.67, 0.0131], ["N", 0.8355, 0.0022, 0.0122], ["N", 0.6741, 0.1696, 0.0136], ["N", 0.836, 0.5, 0.0146], ["N", 0.9997, 0.8321, 0.0139], ["N", 0.0041, 0.3344, 0.0136], ["Ga", 0.1668, 0.6671, 0.0566], ["Ga", 0.3339, 0.0017, 0.0554], ["Ga", 0.1673, 0.1656, 0.0546], ["Ga", 0.3328, 0.499, 0.0559], ["Ga", 0.5009, 0.8345, 0.0556], ["Ga", 0.4994, 0.3328, 0.0553], ["Ga", 0.6672, 0.6674, 0.0552], ["Ga", 0.834, 0.0008, 0.0544], ["Ga", 0.6686, 0.1671, 0.0552], ["Ga", 0.8333, 0.5001, 0.0562], ["Ga", 0.9996, 0.8336, 0.0555], ["Ga", 0.0003, 0.3324, 0.0554], ["N", 0.0, 0.5, 0.0692], ["N", 0.1667, 0.8333, 0.0692], ["N", 0.0, 0.0, 0.0692], ["N", 0.1667, 0.3333, 0.0692], ["N", 0.3333, 0.6667, 0.0692], ["N", 0.3333, 0.1667, 0.0692], ["N", 0.5, 0.5, 0.0692], ["N", 0.6667, 0.8333, 0.0692], ["N", 0.5, 0.0, 0.0692], ["N", 0.6667, 0.3333, 0.0692], ["N", 0.8333, 0.6667, 0.0692], ["N", 0.8333, 0.1667, 0.0692], ["Ga", 0.0, 0.5, 0.111], ["Ga", 0.1667, 0.8333, 0.111], ["Ga", 0.0, 0.0, 0.111], ["Ga", 0.1667, 0.3333, 0.111], ["Ga", 0.3333, 0.6667, 0.111], ["Ga", 0.3333, 0.1667, 0.111], ["Ga", 0.5, 0.5, 0.111], ["Ga", 0.6667, 0.8333, 0.111], ["Ga", 0.5, 0.0, 0.111], ["Ga", 0.6667, 0.3333, 0.111], ["Ga", 0.8333, 0.6667, 0.111], ["Ga", 0.8333, 0.1667, 0.111], ["N", 0.1667, 0.6667, 0.1247], ["N", 0.3333, 1.0, 0.1247], ["N", 0.1667, 0.1667, 0.1247], ["N", 0.3333, 0.5, 0.1247], ["N", 0.5, 0.8333, 0.1247], ["N", 0.5, 0.3333, 0.1247], ["N", 0.6667, 0.6667, 0.1247], ["N", 0.8333, 1.0, 0.1247], ["N", 0.6667, 0.1667, 0.1247], ["N", 0.8333, 0.5, 0.1247], ["N", 0.0, 0.8333, 0.1247], ["N", 1.0, 0.3333, 0.1247], ["Ga", 0.1667, 0.6667, 0.1665], ["Ga", 0.3333, 1.0, 0.1665], ["Ga", 0.1667, 0.1667, 0.1665], ["Ga", 0.3333, 0.5, 0.1665], ["Ga", 0.5, 0.8333, 0.1665], ["Ga", 0.5, 0.3333, 0.1665], ["Ga", 0.6667, 0.6667, 0.1665], ["Ga", 0.8333, 1.0, 0.1665], ["Ga", 0.6667, 0.1667, 0.1665], ["Ga", 0.8333, 0.5, 0.1665], ["Ga", 0.0, 0.8333, 0.1665], ["Ga", 1.0, 0.3333, 0.1665], ["N", 0.0, 0.5, 0.1802], ["N", 0.1667, 0.8333, 0.1802], ["N", 0.0, 0.0, 0.1802], ["N", 0.1667, 0.3333, 0.1802], ["N", 0.3333, 0.6667, 0.1802], ["N", 0.3333, 0.1667, 0.1802], ["N", 0.5, 0.5, 0.1802], ["N", 0.6667, 0.8333, 0.1802], ["N", 0.5, 0.0, 0.1802], ["N", 0.6667, 0.3333, 0.1802], ["N", 0.8333, 0.6667, 0.1802], ["N", 0.8333, 0.1667, 0.1802], ["Ga", 0.0, 0.5, 0.222], ["Ga", 0.1667, 0.8333, 0.222], ["Ga", 0.0, 0.0, 0.222], ["Ga", 0.1667, 0.3333, 0.222], ["Ga", 0.3333, 0.6667, 0.222], ["Ga", 0.3333, 0.1667, 0.222], ["Ga", 0.5, 0.5, 0.222], ["Ga", 0.6667, 0.8333, 0.222], ["Ga", 0.5, 0.0, 0.222], ["Ga", 0.6667, 0.3333, 0.222], ["Ga", 0.8333, 0.6667, 0.222], ["Ga", 0.8333, 0.1667, 0.222], ["N", 0.1667, 0.6667, 0.2357], ["N", 0.3333, 1.0, 0.2357], ["N", 0.1667, 0.1667, 0.2357], ["N", 0.3333, 0.5, 0.2357], ["N", 0.5, 0.8333, 0.2357], ["N", 0.5, 0.3333, 0.2357], ["N", 0.6667, 0.6667, 0.2357], ["N", 0.8333, 1.0, 0.2357], ["N", 0.6667, 0.1667, 0.2357], ["N", 0.8333, 0.5, 0.2357], ["N", 0.0, 0.8333, 0.2357], ["N", 1.0, 0.3333, 0.2357], ["H", 0.3333, 1.0, 0.2575], ["H", 0.1667, 0.1667, 0.2575], ["H", 0.3333, 0.5, 0.2575], ["H", 0.5, 0.8333, 0.2575], ["H", 0.6667, 0.6667, 0.2575], ["H", 0.6667, 0.1667, 0.2575], ["H", 0.8333, 0.5, 0.2575], ["H", 0.0, 0.8333, 0.2575], ["H", 1.0, 0.3333, 0.2575], ["Y", 0.4545, 0.6666, 0.932], ["Y", 0.0184, 0.249, 0.7299], ["O", 0.6114, 0.604, 0.9066], ["O", 0.9397, 0.3825, 0.7458], ["O", 0.69, 0.1288, 0.7971], ["O", 0.5292, 0.9965, 0.6398], ["Al", 0.3746, 0.7946, 0.7543], ["O", 0.9547, 0.0104, 0.7123], ["O", 0.1983, 0.7133, 0.7718], ["O", 0.0024, 0.968, 0.8536], ["Al", 0.3946, 0.1751, 0.8208], ["N", 0.3615, 0.5143, 0.8092], ["O", 0.9279, 0.581, 0.6868], ["O", 0.493, 0.4624, 0.6384], ["O", 0.8778, 0.4811, 0.9108], ["O", 0.6507, 0.8293, 0.9591], ["O", 0.1595, 0.3276, 0.6435], ["Y", 0.1712, 0.9765, 0.9333], ["O", 0.1724, 0.8227, 0.9625], ["Al", 0.0532, 0.751, 0.7756], ["O", 0.969, 0.8448, 0.9037], ["O", 0.4583, 0.2926, 0.8898], ["O", 0.8912, 0.1677, 0.6869], ["Y", 0.6903, 0.1731, 0.6614], ["Al", 0.34, 0.3482, 0.9478], ["O", 0.2265, 0.8949, 0.6912], ["N", 0.8456, 0.0328, 0.9023], ["Al", 0.6057, 0.0904, 0.7324], ["O", 0.0939, 0.8683, 0.7457], ["Al", 0.9796, 0.9989, 0.8882], ["O", 0.8075, 0.798, 0.7554], ["Al", 0.2579, 0.1656, 0.7607], ["O", 0.2981, 0.1197, 0.7281], ["O", 0.1459, 0.1376, 0.9018], ["Al", 0.0775, 0.5191, 0.7671], ["Y", 0.4838, 0.8103, 0.6711], ["O", 0.3045, 0.6912, 0.6415], ["O", 0.7901, 0.9321, 0.8011], ["O", 0.3286, 0.4302, 0.9151], ["O", 0.8651, 0.1864, 0.9578], ["Al", 0.2629, 0.9477, 0.7261], ["O", 0.925, 0.5753, 0.7686], ["Y", 0.8097, 0.7928, 0.9361], ["O", 0.4725, 0.6192, 0.7464], ["O", 0.1862, 0.6731, 0.9138], ["O", 0.6781, 0.8133, 0.7038], ["Al", 0.3257, 0.5578, 0.7167], ["O", 0.0156, 0.0445, 0.6422], ["Al", 0.649, 0.6995, 0.7335], ["Al", 0.3532, 0.4882, 0.7711], ["Al", 0.8051, 0.7804, 0.7939], ["O", 0.614, 0.1842, 0.9133], ["O", 0.7068, 0.8016, 0.859], ["Al", 0.1685, 0.6713, 0.9503], ["O", 0.2772, 0.0951, 0.7924], ["O", 0.0688, 0.6253, 0.86], ["Y", 0.0702, 0.0481, 0.8126], ["N", 0.5361, 0.8534, 0.9039], ["Al", 0.5316, 0.1967, 0.9449], ["O", 0.4994, 0.517, 0.8573], ["Al", 0.2899, 0.1482, 0.8796], ["Al", 0.0475, 0.5445, 0.8934], ["Al", 0.3034, 0.4086, 0.6701], ["Al", 0.6295, 0.1161, 0.8321], ["Y", 0.6933, 0.3528, 0.8801], ["O", 0.0069, 0.5231, 0.9625], ["O", 0.8314, 0.6364, 0.9603], ["Al", 0.7018, 0.994, 0.7783], ["O", 0.6844, 0.3473, 0.961], ["Y", 0.977, 0.7542, 0.8534], ["O", 0.363, 0.3446, 0.758], ["Al", 0.976, 0.9381, 0.7428], ["Y", 0.8021, 0.3604, 0.794], ["Y", 0.2006, 0.0423, 0.6636], ["Y", 0.3937, 0.8885, 0.8747], ["Al", 0.5097, 0.3195, 0.6525], ["O", 0.072, 0.1029, 0.7634], ["N", 0.3622, 0.1921, 0.9547], ["O", 0.4569, 0.0773, 0.8389], ["O", 0.6526, 0.6404, 0.8078], ["Y", 0.6512, 0.645, 0.6689], ["O", 0.4776, 0.504, 0.9622], ["O", 0.6712, 0.3352, 0.6328], ["O", 0.7485, 0.29, 0.8418], ["N", 0.4337, 0.5796, 0.6845], ["Y", 0.4882, 0.3357, 0.7176], ["O", 0.3798, 0.1616, 0.6354], ["Al", 0.9864, 0.1825, 0.6542], ["O", 0.6177, 0.9759, 0.8509], ["O", 0.206, 0.4778, 0.7536], ["Y", 0.0331, 0.2532, 0.9221], ["O", 0.2678, 0.1774, 0.8439], ["O", 0.3252, 0.7177, 0.7191], ["O", 0.0269, 0.4454, 0.8026], ["O", 0.5187, 0.8463, 0.7796], ["O", 0.5347, 0.342, 0.8137], ["O", 0.3496, 0.7223, 0.8453], ["O", 0.6119, 0.0224, 0.6971], ["O", 0.1754, 0.3144, 0.9608], ["Y", 0.5336, 0.7588, 0.8215], ["Y", 0.8144, 0.4721, 0.7232], ["Al", 0.8135, 0.4899, 0.6555], ["O", 0.9917, 0.9625, 0.9592], ["Al", 0.5036, 0.4801, 0.8192], ["N", 0.7569, 0.0651, 0.7433], ["O", 0.3553, 0.2797, 0.6784], ["O", 0.638, 0.7987, 0.6416], ["O", 0.4191, 0.9662, 0.7424], ["O", 0.8021, 0.6307, 0.6392], ["Al", 0.8435, 0.4906, 0.9473], ["Al", 0.6888, 0.9243, 0.8792], ["Al", 0.7795, 0.0006, 0.708], ["O", 0.2769, 0.9915, 0.8918], ["O", 0.0705, 0.4014, 0.8863], ["O", 0.5166, 0.045, 0.9623], ["O", 0.6308, 0.2607, 0.7392], ["O", 0.6687, 0.5602, 0.7227], ["N", 0.9832, 0.814, 0.8047], ["N", 0.6511, 0.3701, 0.6822], ["Al", 0.4567, 0.4475, 0.892], ["O", 0.8537, 0.1825, 0.6343], ["O", 0.7765, 0.5759, 0.8634], ["Y", 0.1793, 0.5155, 0.838], ["O", 0.1912, 0.3863, 0.7016], ["Al", 0.6682, 0.6416, 0.8701], ["Y", 0.6735, 0.0316, 0.9342], ["Y", 0.13, 0.6944, 0.6646], ["O", 0.1451, 0.8571, 0.6372], ["O", 0.3102, 0.6622, 0.964], ["O", 0.9685, 0.5041, 0.6383]]}, "definitions": "The barrier for holes is the channel's valence edge less the insulator's, and that for electrons is the insulator's conduction edge less the channel's. By our own rule, the glass's valence edge passes over one filled level for every 20 anions, which in oxides usually puts it 0.2 to 0.7 eV under the highest, and with nitrogen can put it further. Its conduction edge passes over up to as many empty levels that are spread over fewer than ten atoms.", "run_times": ["r²SCAN and HSE06 on the channel's crystal (4 atoms): 11 s on 16 vCPUs (Intel Xeon).", "melt, quench and vibrations of the glass with PET-MAD, 6 runs (114 atoms): 3,074 to 3,183 s each on 4 vCPUs (AMD EPYC).", "r²SCAN relaxation of the glass in the DFT code, 6 runs (114 atoms): 112 to 227 s each on 16 vCPUs (AMD EPYC).", "levels of the glass in the DFT code, once with HSE06 and twice with dielectric-dependent PBE0, 6 runs (114 atoms): 201 to 405 s each on 16 vCPUs (AMD EPYC, Intel Xeon).", "melt and quench of the insulator on the channel with PET-MAD, 10 runs (298 atoms): 1,437 to 3,565 s each on 16 vCPUs (AMD EPYC).", "r²SCAN relaxation of the stack in the DFT code, 10 runs (388 atoms): 409 to 1,476 s each on 16 vCPUs (AMD EPYC, Intel Xeon)."]}